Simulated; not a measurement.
{"formula": "AgBiF5", "space_group": "C2/c", "property": "altermagnetism and spin splitting", "method": {"name": "r²SCAN", "program": "dft", "known_error": "Its classing of a given order agreed with a second analysis for all 137 antiferromagnets in our tests, so it is as sure as the calculated order and structure."}, "notes": ["The values leave out spin–orbit coupling.", "The remaining notes are on the crystal's structure and ground state.", "r²SCAN can choose the wrong magnetic order, or give one to a crystal that really has none."], "caution": "The crystal's structure or ground state is in some doubt; see the notes after the results.", "values": {"is_altermagnet": false, "largest_spin_moment_within_a_sphere_μB": 0.49, "best_other_order_less_best_altermagnet_meV_per_magnetic_atom": -2.6}, "structure": {"cell": {"a": 9.279, "b": 7.639, "c": 7.565, "beta": 112.9}, "sites": [["Ag", "4a", 0, 0, 0], ["Bi", "4e", 0, 0.4504, 0.25], ["F", "4e", 0, 0.1242, 0.25], ["F", "8f", 0.0058, 0.3352, 0.9488], ["F", "8f", 0.2413, 0.0309, 0.6298]], "relaxed_in": "r²SCAN", "starting_structure": "a calculated one from the Alexandria database"}, "ground_state": {"method": "r²SCAN", "program": "dft", "energy_above_hull_meV_per_atom": 58, "magnetic_order": "antiferromagnetic"}, "notes_on_the_results": {"notes": ["In the calculated order, spins are opposed in all of the Ag–Ag pairs at 3.78 Å. The real crystal's pattern can be another.", "It isn't an altermagnet, since a translation takes one spin's atoms to the other's, which makes the two spins' bands the same at every k-point. Of the orders that were searched, the best altermagnet lies 2.6 meV per Ag higher. That compares the best order of each sort on the structure and k-points of the search's rougher runs, and so leaves out what each gains by relaxing. The two oppose about the same shares of the near pairs of spins, so a list of orders by those shares may show them as one.", "The remaining notes are on the crystal's structure and ground state.", "The ground state's band edges weren't searched for again with spin–orbit coupling, so its gap with that may be too wide.", "Without a U, the gap in r²SCAN of a compound with moments on an open d shell can be several times too narrow."]}}